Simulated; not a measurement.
{"formula": "HfO2", "space_group": "Pbca", "property": "phonon spectrum", "method": {"name": "harmonic phonons by finite displacements in r²SCAN", "program": "The DFT code for the forces and phonopy 4.13 for the interpolation, with our own scripts for the force constants and sums", "known_error": "In our tests of r²SCAN on insulators without moments, the highest optical frequency at Γ, without any longitudinal shift, was typically 1.3% from the measured one (91 crystals) and the entropy at 298 K 1.2% (62), with nine in ten within about 6 and 4%, but one soft polar mode was 30% too low."}, "notes": ["The force constants are from frozen waves at 10 distinct wavevectors, on a superlattice that is at least 14 Å across.", "The LO–TO splitting is from Born charges and ε∞ found by perturbation theory with r²SCAN.", "The sums over the modes are given whether or not the crystal survives to each temperature, and leave out anharmonicity and thermal expansion.", "An instability between the calculated wavevectors could be missed, as could a weak one to a uniform strain.", "The Debye temperature is that of a Debye spectrum with the same mean frequency, and can lie far from the usual one, which rests on the sound waves.", "The dispersion's lines are in the reciprocal axes of the conventional cell, and run from Γ up to the wave that doubles the primitive cell. A point with * is interpolated, which is least sure for the lowest branches, and can make a real mode imaginary. At ζ = 0 the longitudinal modes have their shift for that direction.", "Wavevectors q are in the reciprocal axes of the conventional cell.", "The values leave out spin–orbit coupling.", "The remaining notes are on the crystal's structure and ground state.", "The measured crystal that matches it was made under high pressure, and may be only metastable at normal pressure.", "A real form can lie above another if it is made at high pressure or temperature. DFT can also misrank two forms, as r²SCAN puts rutile above anatase, and hcp Co above bcc.", "The gap in r²SCAN is typically 20 to 30% too narrow, by our tests."], "values": {"has_imaginary_modes": false, "highest_frequency_cm-1": 784, "optical_frequencies_at_gamma_cm-1": [83, 91, 111, 112, 127, 127, 133, 136, 136, 141, 149, 158, 172, 183, 188, 193, 201, 202, 216, 220, 240, 247, 256, 258, 259, 274, 310, 311, 314, 314, 320, 325, 331, 332, 345, 364, 364, 366, 369, 388, 398, 409, 420, 420, 433, 451, 461, 475, 496, 504, 514, 530, 564, 566, 567, 576, 580, 581, 611, 617, 617, 647, 656, 692, 693, 702, 729, 732, 784], "frequencies_at_zone_boundary_cm-1": {"q = (0, 1/2, 0)": [51, 51, 58, 58, 101, 101, 120, 120, 129, 129, 131, 131, 150, 150, 154, 154, 167, 167, 201, 201, 232, 232, 235, 235, 242, 242, 267, 267, 305, 305, 312, 312, 316, 316, 331, 331, 354, 354, 359, 359, 393, 393, 394, 394, 415, 415, 436, 436, 474, 474, 499, 499, 502, 502, 565, 565, 571, 571, 596, 596, 602, 602, 632, 632, 644, 644, 693, 693, 720, 720, 784, 784], "q = (1/2, 0, 0)": [86, 86, 94, 94, 107, 107, 112, 112, 131, 131, 142, 142, 164, 164, 176, 176, 186, 186, 198, 198, 199, 199, 214, 214, 266, 266, 268, 268, 274, 274, 322, 322, 333, 333, 353, 353, 373, 373, 388, 388, 392, 392, 421, 421, 441, 441, 463, 463, 492, 492, 501, 501, 522, 522, 534, 534, 548, 548, 573, 573, 605, 605, 606, 606, 663, 663, 683, 683, 703, 703, 746, 746], "q = (0, 1/2, 1/2)": [93, 93, 93, 93, 111, 111, 111, 111, 131, 131, 131, 131, 184, 184, 184, 184, 194, 194, 194, 194, 201, 201, 201, 201, 248, 248, 248, 248, 308, 308, 308, 308, 341, 341, 341, 341, 378, 378, 378, 378, 411, 411, 411, 411, 440, 440, 440, 440, 478, 478, 478, 478, 520, 520, 520, 520, 581, 581, 581, 581, 601, 601, 601, 601, 681, 681, 681, 681, 736, 736, 736, 736], "q = (0, 0, 1/2)": [94, 94, 96, 96, 99, 99, 118, 118, 120, 120, 149, 149, 176, 176, 186, 186, 192, 192, 198, 198, 198, 198, 206, 206, 231, 231, 259, 259, 312, 312, 312, 312, 333, 333, 339, 339, 367, 367, 391, 391, 400, 400, 420, 420, 433, 433, 454, 454, 471, 471, 480, 480, 516, 516, 526, 526, 568, 568, 581, 581, 591, 591, 634, 634, 677, 677, 679, 679, 726, 726, 743, 743], "q = (1/2, 1/2, 0)": [95, 95, 95, 95, 111, 111, 111, 111, 130, 130, 130, 130, 178, 178, 178, 178, 184, 184, 184, 184, 210, 210, 210, 210, 271, 271, 271, 271, 296, 296, 296, 296, 346, 346, 346, 346, 380, 380, 380, 380, 403, 403, 403, 403, 454, 454, 454, 454, 502, 502, 502, 502, 515, 515, 515, 515, 573, 573, 573, 573, 599, 599, 599, 599, 665, 665, 665, 665, 732, 732, 732, 732], "q = (1/2, 0, 1/2)": [107, 107, 107, 107, 111, 111, 111, 111, 114, 114, 114, 114, 152, 152, 152, 152, 194, 194, 194, 194, 221, 221, 221, 221, 278, 278, 278, 278, 311, 311, 311, 311, 380, 380, 380, 380, 405, 405, 405, 405, 431, 431, 431, 431, 458, 458, 458, 458, 493, 493, 493, 493, 520, 520, 520, 520, 548, 548, 548, 548, 591, 591, 591, 591, 679, 679, 679, 679, 710, 710, 710, 710], "q = (1/2, 1/2, 1/2)": [107, 107, 107, 107, 111, 111, 111, 111, 129, 129, 129, 129, 131, 131, 131, 131, 206, 206, 206, 206, 216, 216, 216, 216, 293, 293, 293, 293, 298, 298, 298, 298, 380, 380, 380, 380, 402, 402, 402, 402, 439, 439, 439, 439, 452, 452, 452, 452, 491, 491, 491, 491, 526, 526, 526, 526, 548, 548, 548, 548, 587, 587, 587, 587, 683, 683, 683, 683, 708, 708, 708, 708]}, "dispersion_cm-1": {"(ζ, 0, 0)": {"ζ = 0": [0, 0, 0, 83, 91, 111, 112, 127, 127, 133, 136, 136, 141, 149, 158, 172, 188, 188, 193, 202, 205, 216, 234, 240, 247, 256, 258, 259, 274, 310, 311, 314, 314, 320, 325, 332, 332, 364, 364, 366, 369, 388, 392, 409, 420, 420, 433, 451, 461, 475, 496, 504, 514, 530, 544, 566, 567, 576, 580, 581, 611, 617, 617, 647, 656, 662, 692, 693, 702, 729, 732, 784], "ζ = 1/4*": [49, 50, 93, 98, 102, 112, 114, 118, 126, 130, 132, 137, 139, 156, 172, 177, 180, 187, 189, 189, 212, 228, 230, 234, 245, 257, 262, 266, 273, 292, 314, 324, 328, 330, 334, 357, 363, 367, 375, 375, 392, 404, 408, 409, 415, 429, 435, 458, 461, 464, 499, 504, 506, 531, 540, 566, 569, 571, 575, 585, 590, 608, 611, 639, 653, 666, 681, 691, 698, 722, 735, 767], "ζ = 1/2": [86, 86, 94, 94, 107, 107, 112, 112, 131, 131, 142, 142, 164, 164, 176, 176, 186, 186, 198, 198, 199, 199, 214, 214, 266, 266, 268, 268, 274, 274, 322, 322, 333, 333, 353, 353, 373, 373, 388, 388, 392, 392, 421, 421, 441, 441, 463, 463, 492, 492, 501, 501, 522, 522, 534, 534, 548, 548, 573, 573, 605, 605, 606, 606, 663, 663, 683, 683, 703, 703, 746, 746]}, "(0, ζ, 0)": {"ζ = 0": [0, 0, 0, 84, 91, 111, 112, 127, 127, 133, 136, 136, 141, 149, 158, 172, 183, 188, 193, 201, 202, 216, 220, 241, 247, 258, 259, 274, 310, 311, 313, 314, 314, 320, 325, 331, 332, 345, 364, 364, 369, 387, 398, 409, 420, 420, 433, 451, 461, 475, 496, 501, 504, 514, 564, 566, 567, 576, 580, 581, 611, 617, 617, 636, 647, 656, 692, 693, 702, 732, 783, 784], "ζ = 1/4*": [26, 30, 50, 74, 80, 115, 120, 125, 128, 131, 139, 141, 141, 145, 155, 156, 171, 180, 198, 202, 222, 223, 225, 239, 244, 254, 262, 271, 304, 311, 312, 312, 314, 319, 331, 332, 343, 348, 361, 367, 371, 388, 397, 409, 418, 422, 425, 447, 464, 484, 488, 501, 503, 512, 564, 565, 566, 577, 582, 591, 608, 610, 620, 640, 647, 648, 687, 700, 707, 729, 783, 784], "ζ = 1/2": [51, 51, 58, 58, 101, 101, 120, 120, 129, 129, 131, 131, 150, 150, 154, 154, 167, 167, 201, 201, 232, 232, 235, 235, 242, 242, 267, 267, 305, 305, 312, 312, 316, 316, 331, 331, 354, 354, 359, 359, 393, 393, 394, 394, 415, 415, 436, 436, 474, 474, 499, 499, 502, 502, 565, 565, 571, 571, 596, 596, 602, 602, 632, 632, 644, 644, 693, 693, 720, 720, 784, 784]}, "(0, 0, ζ)": {"ζ = 0": [0, 0, 0, 83, 91, 111, 112, 127, 127, 133, 136, 136, 141, 149, 158, 172, 183, 188, 193, 201, 202, 216, 220, 240, 247, 256, 258, 259, 310, 311, 314, 314, 315, 320, 325, 331, 332, 345, 364, 364, 366, 388, 398, 403, 420, 420, 433, 451, 461, 465, 496, 504, 514, 530, 564, 566, 567, 576, 580, 581, 590, 617, 617, 647, 656, 676, 692, 702, 719, 729, 732, 784], "ζ = 1/4*": [50, 55, 91, 94, 101, 107, 117, 124, 127, 128, 130, 137, 147, 159, 164, 176, 186, 193, 196, 202, 204, 211, 217, 230, 244, 244, 246, 274, 284, 302, 317, 320, 326, 333, 338, 343, 352, 365, 368, 372, 380, 396, 401, 424, 425, 429, 435, 447, 469, 471, 481, 488, 515, 528, 531, 557, 561, 581, 583, 583, 596, 616, 620, 633, 650, 677, 685, 718, 719, 722, 730, 767], "ζ = 1/2": [94, 94, 96, 96, 99, 99, 118, 118, 120, 120, 149, 149, 176, 176, 186, 186, 192, 192, 198, 198, 198, 198, 206, 206, 231, 231, 259, 259, 312, 312, 312, 312, 333, 333, 339, 339, 367, 367, 391, 391, 400, 400, 420, 420, 433, 433, 454, 454, 471, 471, 480, 480, 516, 516, 526, 526, 568, 568, 581, 581, 591, 591, 634, 634, 677, 677, 679, 679, 726, 726, 743, 743]}}, "density_of_states": {"bin_width_cm-1": 40, "percent_of_modes": [0, 1, 9, 9, 6, 8, 5, 6, 4, 8, 7, 6, 5, 4, 7, 3, 3, 5, 3, 0]}, "mean_frequency_cm-1": 369, "mean_frequency_by_element_cm-1": {"Hf": 166, "O": 470}, "debye_temperature_of_the_mean_frequency_K": 708, "widest_gap_cm-1": 0, "zero_point_energy_meV_per_atom": 68.6, "vibrational_free_energy_meV_per_atom": {"50 K": 68, "100 K": 67, "200 K": 59, "298 K": 43, "600 K": -40, "1000 K": -205}, "vibrational_entropy_J_per_K_mol_atoms": {"50 K": 1.0, "100 K": 4.3, "200 K": 11.8, "298 K": 18.5, "600 K": 33.4, "1000 K": 45.5}, "isochoric_heat_capacity_J_per_K_mol_atoms": {"50 K": 2.6, "100 K": 7.3, "200 K": 14.7, "298 K": 18.8, "600 K": 23.0, "1000 K": 24.2}, "isochoric_specific_heat_at_298_K_J_per_g_K": 0.268, "mean_on_site_force_constant_N_per_m": {"Hf": 363, "O": 230}, "rms_displacement_along_one_axis_at_298_K_Å": {"Hf": 0.051, "O": 0.066}, "rms_displacement_along_one_axis_at_0_K_Å": {"Hf": 0.026, "O": 0.051}, "rms_displacement_by_axis_at_298_K_Å": {"Hf": {"a": 0.051, "b": 0.052, "c": 0.05}, "O": {"a": 0.068, "b": 0.066, "c": 0.065}}}, "measured": ["Measured on HfO2 (P21/c): Debye temperature 484 K (polycrystal, from elastic constants, from sonic-resonance elastic moduli).", "Measured on HfO2 (P21/c): heat capacity 60.3 J/(mol K) (298.15 K, evaluated compilation).", "Measured on HfO2 (phase not stated): heat capacity 60.3 J/(mol K) (298 K).", "Measured on HfO2 (phase not stated): heat capacity 60.25 J/(mol K), or 20.08 J/(K·mol of atoms) (298.15 K).", "Measured on HfO2 (monoclinic, P21/c): highest zone-centre phonon 774 cm⁻¹ (highest Raman-active mode, Raman spectroscopy).", "Measured on HfO2 (P21/c): highest zone-centre phonon 773 cm⁻¹ (Raman scattering).", "Measured on HfO2 (phase not stated): standard entropy 14.18 cal/(mol K) (298 K).", "Measured on HfO2 (phase not stated): standard entropy 59.3 J/(mol K) (298 K)."], "structure": {"cell": {"a": 5.063, "b": 10.012, "c": 5.23}, "sites": [["Hf", "8c", 0.2453, 0.1155, 0.0351], ["O", "8c", 0.0023, 0.0229, 0.7385], ["O", "8c", 0.1275, 0.7102, 0.3742]], "relaxed_in": "r²SCAN", "starting_structure": "a measured one from the Crystallography Open Database"}, "ground_state": {"method": "r²SCAN", "program": "dft", "energy_above_hull_meV_per_atom": 15, "magnetic_order": "none"}, "notes_on_the_results": {"notes": ["The optical frequencies at Γ are without the shift of the longitudinal modes, which takes none above the highest.", "The zone's boundary is listed only where a wave doubles the cell. The softest mode there has 86% of its kinetic energy on Hf and 14% on O, and moves the atoms mostly along a.", "The spectrum has no gap wider than 6 cm⁻¹.", "The remaining notes are on the crystal's structure and ground state.", "The crystal lies 15 meV per atom above another structure of this formula, a measured one (COD 1528988) in space group P2_1/c."]}, "run_times": {"this_property": ["r²SCAN single point (24 atoms, 64 k-points): 25 s on 4 vCPUs (AMD EPYC).", "r²SCAN single point, 118 runs: from 11 s (24 atoms, 64 k-points) to 1.9 min (96 atoms, 16 k-points) on 16 vCPUs, summing to 98 min.", "r²SCAN DFPT permittivity and Born charges with their ground state (24 atoms, 48 k-points, further k-points of its own for the field's response): 28 s on 16 vCPUs (AMD EPYC).", "phonopy, phonon spectrum and thermal properties from given force constants (24 atoms): 4 s on 4 vCPUs (AMD EPYC).", "phonopy, phonon density of states from given force constants (24 atoms): 2 s on 4 vCPUs (AMD EPYC).", "phonopy, phonon dispersion from given force constants (24 atoms): 2 s on 4 vCPUs (AMD EPYC).", "Together these used 26 vCPU-hours."]}}